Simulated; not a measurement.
{"material": "amorphous SiO₂/largely crystalline HfO₂ with an oxide layer of 50% Al and 50% Y", "family": "dipole layers between amorphous silica and largely crystalline hafnia", "design": {"dopant": "Y", "codopant": "Al", "share": 50}, "added_cations_1e14_per_cm2": {"Al": 3.63, "Y": 3.63}, "method": "Learned potentials made this structure. NEP89 quenched the two films, and PET-MAD relaxed them, and then, with every mass set to 25 u, melted the middle of the stack at 5000 K, held it at 3200 K for 4.5 ps, cooled it to 1400 K in 9 ps and then to 100 K, and relaxed it. r²SCAN at 500 eV (PAW, Γ point, dipole correction) then relaxed it for up to 12 steps, towards 0.12 eV/Å. Atoms tagged 0 stayed where the potentials put them, and those tagged 2 moved as one body. The undoped stacks' and crystalline oxides' values were calculated beforehand in the DFT code, with the same PAW files. A threshold shift is the vacuum step of a blank, which is the same stack with a layer of HfO₂, less this stack's.", "check_against_measurements": "This method missed its check: for six elements, differences between mean shifts were 0.32 V off, where 0.25 was allowed and predicting no change gives 0.44. That supports a large change's direction, and not its size. The other quantities are unchecked. Measured with Al alone, in other stacks: +40 mV for each 10¹⁴/cm² (Suarez-Segovia et al., IEEE Electron Device Letters), and +0.12 V for 0.56 nm of its oxide (Zheng et al., IEEE Transactions on Electron Devices, 2022). Measured with Y alone, in other stacks: −0.14 V for 0.1 nm of its oxide, and −0.22 V for 0.7 nm (Zheng et al., IEEE Transactions on Electron Devices, 2022).", "limits": "There is no silicon channel, gate metal or fixed charge, and the layer was put at the interface by hand. The potentials have no explicit long-range electrostatics. PET-MAD's energies favour large dipoles more than r²SCAN's do, so it probably exaggerates differences between layers. The slab's free faces can set its gap. The melt's height is fixed by an assumed volume for each oxide, which the added thickness mostly repeats.", "note": "This is one small glass. Its step scatters from glass to glass by 0.6 to 1.2 V, depending on the layer, so only the mean of many is a prediction. A state's shares are as the DFT code divides it among the atoms, and another division would give other shares.", "zero_of_the_shifts": "The blank only adds HfO₂ to HfO₂, which should shift nothing, yet its vacuum step lies 0.26 ± 0.05 V from that of the stack with no layer, for an unknown cause. So the zero of these shifts is unsure by about that much, and those from the blank were mostly more negative than the measured ones. This layer's mean shift is negative from the blank and positive from the stack with no layer, so the calculation doesn't show which way it moves a threshold.", "threshold_shift_of_all_cells_V": {"mean": -0.181, "standard_error": 0.07, "cells": 128, "mean_from_the_stack_with_no_layer": 0.084}, "r2SCAN": {"vacuum_step_hafnia_less_silica_eV": -1.558, "slab_gap_eV": 4.382, "highest_filled_state_shares": {"Si": 0.02, "O": 0.96, "Hf": 0.0, "Y": 0.01, "Al": 0.01}, "lowest_empty_state_shares": {"Si": 0.0, "O": 0.4, "Hf": 0.6, "Y": 0.0, "Al": 0.0}, "threshold_shift_V": 0.318, "largest_force_left_eV_per_angstrom": 0.086, "dopants": {"Al": {"effective_coordination_number": 4.04, "oxygen_bond_angstrom": 1.795, "share_of_its_oxygens_on_Si": 0.41, "share_of_its_oxygens_on_Hf": 0.71}, "Y": {"effective_coordination_number": 5.17, "oxygen_bond_angstrom": 2.281, "share_of_its_oxygens_on_Si": 0.67, "share_of_its_oxygens_on_Hf": 0.44}}, "Si_O_Si_bridges": 38, "oxygens_on_one_Si": 20, "O_O_bonds": 0}, "structure_from_the_learned_potentials": {"cell_angstrom": [10.5, 10.5, 29.0], "elements": "Si Si O O O O Si Si O Si Si Si O O Si O O O O O Si Si Si O Si Si O O Si Si O Si O O O O O Si Si O O O O O O O O O O O Si O Si O O O Si O O O Si O O O O O O O O Si Si O O O O O Hf Hf Hf O O O Hf O O O O O Hf O Hf O Hf O O O O Hf O O Hf O Hf Hf Hf O O Hf Hf O Hf O O O O O Hf O O O O O Hf Hf Hf O Hf O Hf O O O O O O Hf O O O O O Hf O Hf Y O O Al O O Al Y O Y Al O O O Y O O Al O O", "tags": "11101110100010000010101010011111000100001110011001001010010111100110010111211111121212222121212112221222111211222212111221212112221111222222112111111111111111111111", "positions_angstrom": [[0.209, 7.513, 16.689], [7.86, 1.236, 9.198], [1.868, 5.652, 9.611], [2.651, 1.291, 7.29], [3.602, 8.847, 11.133], [9.7, 9.274, 11.277], [4.504, 8.762, 12.472], [8.625, 1.405, 6.18], [9.291, 6.469, 10.919], [2.862, 2.906, 7.22], [1.826, 6.92, 8.573], [10.411, 3.842, 6.131], [3.197, 1.308, 12.587], [6.499, 3.457, 7.454], [7.624, 4.631, 7.498], [4.256, 3.054, 6.299], [7.015, 5.874, 6.674], [8.949, 10.359, 5.758], [8.097, 7.865, 12.904], [7.37, 8.236, 5.632], [0.394, 10.39, 11.629], [3.783, 0.12, 7.328], [2.11, 4.057, 9.828], [3.461, 9.398, 6.296], [8.711, 7.961, 11.382], [7.291, 8.768, 8.838], [8.755, 1.414, 7.824], [7.131, 1.531, 13.921], [10.106, 2.482, 10.71], [8.344, 5.154, 10.607], [0.953, 9.868, 13.034], [3.34, 2.917, 12.531], [2.096, 7.242, 5.427], [6.136, 8.044, 7.948], [7.091, 1.838, 5.694], [2.346, 3.462, 13.741], [9.135, 4.276, 7.044], [0.604, 6.722, 5.914], [6.324, 7.329, 6.485], [3.176, 3.6, 8.679], [9.364, 7.506, 17.63], [0.1, 6.214, 15.737], [6.865, 2.252, 9.924], [7.843, 4.937, 9.062], [9.776, 2.42, 5.549], [7.504, 8.114, 10.288], [1.678, 8.289, 9.374], [1.421, 3.504, 6.714], [3.222, 7.095, 7.75], [9.103, 3.731, 11.126], [3.409, 7.758, 6.272], [8.639, 8.682, 7.879], [6.98, 2.797, 14.939], [4.869, 7.239, 5.763], [1.575, 10.471, 10.49], [10.0, 7.893, 5.65], [8.78, 8.806, 6.231], [0.614, 9.04, 16.306], [7.026, 10.352, 9.086], [7.097, 5.178, 11.647], [1.698, 2.692, 14.993], [5.512, 3.098, 15.486], [0.716, 3.174, 9.75], [5.224, 0.85, 7.103], [3.758, 9.966, 8.788], [0.159, 1.542, 11.944], [2.736, 3.696, 11.242], [0.204, 5.249, 5.294], [0.657, 6.54, 7.532], [2.698, 9.433, 9.93], [5.748, 2.313, 6.582], [9.195, 1.268, 10.144], [1.473, 4.452, 18.355], [6.301, 2.509, 19.953], [7.965, 2.563, 23.701], [3.652, 0.837, 17.988], [7.698, 6.155, 18.091], [5.122, 4.308, 19.532], [5.216, 7.864, 19.585], [3.76, 9.275, 19.421], [8.026, 2.735, 16.194], [2.715, 6.068, 23.694], [10.161, 7.868, 19.571], [10.406, 2.566, 23.644], [1.144, 0.874, 17.876], [7.967, 6.062, 23.696], [2.708, 9.567, 23.698], [10.36, 7.819, 21.687], [9.111, 7.815, 23.273], [9.032, 6.096, 19.701], [6.524, 9.563, 22.173], [1.06, 2.496, 19.959], [9.112, 0.812, 23.276], [1.039, 6.148, 20.128], [7.638, 4.31, 21.884], [6.724, 8.019, 18.128], [8.963, 9.518, 19.253], [3.858, 0.814, 23.274], [5.111, 0.813, 21.689], [7.64, 0.811, 21.887], [2.537, 2.596, 18.356], [5.111, 7.812, 21.687], [3.859, 7.816, 23.27], [3.861, 4.315, 23.275], [10.262, 0.83, 19.499], [1.002, 9.537, 19.849], [7.691, 4.079, 14.114], [1.275, 6.068, 22.167], [4.228, 7.663, 15.125], [6.297, 6.092, 20.0], [6.525, 6.062, 22.172], [7.639, 7.814, 21.885], [5.111, 4.314, 21.69], [10.362, 0.814, 21.688], [3.476, 8.651, 16.648], [10.408, 6.067, 23.641], [9.248, 4.58, 15.759], [5.792, 9.688, 12.506], [3.851, 6.231, 19.247], [2.389, 7.818, 21.879], [2.39, 0.818, 21.882], [2.674, 3.115, 16.213], [6.524, 2.56, 22.174], [7.673, 2.492, 18.292], [1.272, 9.568, 22.168], [9.041, 2.676, 19.78], [5.039, 0.752, 19.525], [10.403, 9.568, 23.643], [1.275, 2.566, 22.17], [2.714, 2.567, 23.699], [6.685, 4.352, 18.204], [8.234, 9.876, 16.142], [7.749, 5.884, 16.033], [3.824, 2.573, 19.878], [5.15, 9.563, 23.641], [9.112, 4.312, 23.271], [5.156, 2.563, 23.647], [5.157, 6.067, 23.647], [7.96, 9.564, 23.706], [2.39, 4.316, 21.884], [6.184, 9.594, 20.146], [10.262, 4.344, 19.563], [10.361, 4.312, 21.685], [2.435, 9.66, 17.968], [6.778, 2.909, 11.945], [9.241, 4.432, 17.746], [4.107, 3.974, 17.855], [2.417, 0.125, 13.595], [9.162, 1.138, 17.863], [4.87, 3.375, 12.654], [7.692, 9.67, 17.868], [7.195, 9.682, 14.132], [6.112, 8.058, 15.075], [10.153, 0.56, 16.048], [4.223, 4.078, 16.096], [4.274, 5.727, 15.51], [3.528, 9.237, 13.793], [4.761, 7.223, 13.004], [6.73, 6.205, 13.7], [6.609, 0.667, 18.147], [0.139, 3.014, 15.329], [2.192, 6.008, 18.791], [1.726, 1.05, 14.952], [1.342, 7.386, 17.979]]}, "structure_after_r2SCAN": {"cell_angstrom": [10.5, 10.5, 29.0], "elements": "Si Si O O O O Si Si O Si Si Si O O Si O O O O O Si Si Si O Si Si O O Si Si O Si O O O O O Si Si O O O O O O O O O O O Si O Si O O O Si O O O Si O O O O O O O O Si Si O O O O O Hf Hf Hf O O O Hf O O O O O Hf O Hf O Hf O O O O Hf O O Hf O Hf Hf Hf O O Hf Hf O Hf O O O O O Hf O O O O O Hf Hf Hf O Hf O Hf O O O O O O Hf O O O O O Hf O Hf Y O O Al O O Al Y O Y Al O O O Y O O Al O O", "tags": "11101110100010000010101010011111000100001110011001001010010111100110010111211111121212222121212112221222111211222212111221212112221111222222112111111111111111111111", "positions_angstrom": [[0.676, 7.691, 16.572], [7.87, 1.228, 9.191], [1.849, 5.649, 9.6], [2.651, 1.291, 7.29], [3.766, 8.914, 11.119], [9.807, 9.281, 11.333], [4.743, 8.887, 12.412], [8.625, 1.405, 6.18], [9.374, 6.479, 10.852], [2.862, 2.906, 7.22], [1.826, 6.92, 8.573], [10.411, 3.842, 6.131], [3.322, 1.38, 12.448], [6.499, 3.457, 7.454], [7.624, 4.631, 7.498], [4.256, 3.054, 6.299], [7.015, 5.874, 6.674], [8.949, 10.359, 5.758], [8.244, 7.859, 12.88], [7.37, 8.236, 5.632], [0.493, 10.398, 11.68], [3.783, 0.12, 7.328], [2.145, 4.074, 9.828], [3.461, 9.398, 6.296], [8.809, 7.961, 11.352], [7.291, 8.768, 8.838], [8.755, 1.414, 7.824], [7.54, 1.64, 13.836], [10.144, 2.464, 10.705], [8.402, 5.172, 10.58], [1.097, 9.972, 13.105], [3.51, 2.984, 12.442], [2.096, 7.242, 5.427], [6.136, 8.044, 7.948], [7.091, 1.838, 5.694], [2.569, 3.574, 13.656], [9.135, 4.276, 7.044], [0.604, 6.722, 5.914], [6.324, 7.329, 6.485], [3.176, 3.6, 8.679], [9.84, 7.682, 17.522], [0.563, 6.39, 15.62], [6.876, 2.259, 9.887], [7.843, 4.937, 9.062], [9.776, 2.42, 5.549], [7.577, 8.142, 10.29], [1.736, 8.262, 9.439], [1.421, 3.504, 6.714], [3.222, 7.095, 7.75], [9.171, 3.744, 11.08], [3.409, 7.758, 6.272], [8.639, 8.682, 7.879], [7.472, 2.908, 14.863], [4.869, 7.239, 5.763], [1.654, 10.462, 10.533], [10.0, 7.893, 5.65], [8.78, 8.806, 6.231], [1.06, 9.224, 16.207], [7.026, 10.352, 9.086], [7.2, 5.189, 11.662], [2.091, 2.813, 14.972], [6.001, 3.232, 15.393], [0.795, 3.13, 9.788], [5.224, 0.85, 7.103], [3.758, 9.966, 8.788], [0.174, 1.532, 11.952], [2.878, 3.795, 11.2], [0.204, 5.249, 5.294], [0.657, 6.54, 7.532], [2.764, 9.421, 9.956], [5.748, 2.313, 6.582], [9.199, 1.274, 10.147], [1.984, 4.651, 18.224], [6.83, 2.71, 19.846], [8.511, 2.768, 23.576], [4.14, 1.037, 17.871], [8.198, 6.354, 17.997], [5.633, 4.517, 19.399], [5.738, 8.08, 19.462], [4.294, 9.508, 19.307], [8.509, 2.835, 16.115], [3.262, 6.272, 23.57], [10.688, 8.041, 19.456], [10.953, 2.771, 23.519], [1.612, 1.088, 17.773], [8.513, 6.266, 23.571], [3.255, 9.772, 23.574], [10.907, 8.023, 21.562], [9.658, 8.02, 23.149], [9.566, 6.279, 19.601], [7.071, 9.768, 22.049], [1.595, 2.698, 19.848], [9.659, 1.017, 23.151], [1.587, 6.336, 20.011], [8.184, 4.514, 21.759], [7.239, 8.231, 18.024], [9.481, 9.672, 19.189], [4.405, 1.019, 23.149], [5.657, 1.018, 21.564], [8.186, 1.015, 21.763], [3.039, 2.787, 18.253], [5.658, 8.017, 21.562], [4.405, 8.02, 23.146], [4.408, 4.52, 23.15], [10.775, 1.012, 19.383], [1.546, 9.724, 19.719], [8.156, 4.203, 14.067], [1.822, 6.272, 22.043], [4.538, 7.789, 15.033], [6.824, 6.304, 19.867], [7.071, 6.266, 22.048], [8.185, 8.019, 21.761], [5.657, 4.518, 21.566], [10.909, 1.019, 21.563], [3.903, 8.762, 16.609], [10.954, 6.272, 23.516], [9.696, 4.764, 15.649], [6.021, 9.837, 12.469], [4.368, 6.436, 19.119], [2.935, 8.023, 21.755], [2.936, 1.022, 21.757], [3.162, 3.256, 16.1], [7.07, 2.765, 22.049], [8.179, 2.68, 18.202], [1.819, 9.772, 22.044], [9.588, 2.856, 19.648], [5.54, 0.944, 19.408], [10.949, 9.772, 23.518], [1.822, 2.771, 22.046], [3.26, 2.772, 23.575], [7.189, 4.535, 18.097], [8.647, 10.014, 16.018], [8.195, 6.044, 15.96], [4.349, 2.78, 19.758], [5.696, 9.768, 23.516], [9.658, 4.516, 23.146], [5.702, 2.768, 23.523], [5.704, 6.272, 23.522], [8.507, 9.768, 23.582], [2.936, 4.521, 21.759], [6.719, 9.798, 20.026], [10.786, 4.539, 19.433], [10.908, 4.517, 21.56], [2.92, 9.884, 17.887], [6.92, 2.897, 11.895], [9.73, 4.609, 17.637], [4.597, 4.186, 17.729], [2.633, 0.21, 13.529], [9.575, 1.197, 17.796], [5.042, 3.392, 12.614], [8.202, 9.894, 17.787], [7.52, 9.755, 14.056], [6.396, 8.207, 15.032], [10.527, 0.712, 15.924], [4.707, 4.21, 15.974], [4.818, 5.822, 15.29], [3.76, 9.348, 13.735], [5.036, 7.363, 12.939], [6.92, 6.206, 13.731], [7.072, 0.869, 18.035], [0.558, 3.135, 15.377], [2.709, 6.202, 18.655], [2.123, 1.175, 14.92], [1.8, 7.546, 17.861]]}, "run_times": ["melt and quench of 2 cells with the learned potential PET-MAD, 64 runs (164 atoms): 1,967 to 5,320 s each on 4 vCPUs (AMD EPYC, Intel Xeon).", "r²SCAN relaxation, 128 runs (164 atoms): 101 to 835 s each on 16 vCPUs (AMD EPYC, Intel Xeon).", "HSE06 single point, 4 runs (164 atoms): 487 to 615 s each on 16 vCPUs (AMD EPYC)."]}